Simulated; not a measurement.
{"formula": "BaUO4", "space_group": "Pbcm", "property": "large polarons", "method": {"name": "r²SCAN, by Fröhlich's model and Feynman's solution of it, from the band masses, the Born charges and the vibrations at Γ", "program": "dft", "known_error": "In our tests on six simple semiconductors and halides, the electrons' coupling lay within 20% of the value that follows from measurements in five (listed by Devreese, arXiv:cond-mat/0004497) and was half of it in CuCl (whose measured phonon we took from memory), and holes, edges of d or f bands and compounds of Pb, Bi or Po weren't tested."}, "notes": ["Spin–orbit coupling is left out. Where an edge is made of the levels of U, other than s levels, it can change that carrier's mass severalfold, and the other values change with the mass.", "Masses are in electron masses, at the polar phonons' energy from each band edge, and α is the Fröhlich coupling. The model leaves out short-range forces, which can trap a carrier whatever its α.", "Here k is in the reciprocal vectors of the cell that is given.", "The remaining notes are on the crystal's structure and ground state.", "Where empty 5f levels set the gap, that in r²SCAN can be far narrower than a hybrid functional's, and we haven't tested it against measurement.", "With spin–orbit coupling a gap in r²SCAN is usually too narrow, so it needn't be nearer the real one than the gap without."], "caution": "Some of these results are doubtful; see the notes after them.", "values": {"electron_frohlich_coupling": 11.1, "electron_polaron_binding_meV": null, "electron_polaron_mass_m_e": null, "hole_frohlich_coupling": 4.49, "hole_polaron_binding_meV": 265, "hole_polaron_mass_m_e": 9.6, "mean_longitudinal_polar_phonon_meV": 56}, "structure": {"cell": {"a": 5.795, "b": 8.146, "c": 8.249}, "sites": [["Ba", "4d", 0.4798, 0.1963, 0.25], ["U", "4a", 0, 0, 0], ["O", "4c", 0.1497, 0.25, 0], ["O", "4d", 0.1205, 0.527, 0.25], ["O", "8e", 0.2944, 0.5756, 0.5697]], "relaxed_in": "r²SCAN", "starting_structure": "a calculated one from the Materials Project"}, "ground_state": {"method": "r²SCAN", "program": "dft", "energy_above_hull_meV_per_atom": 0, "magnetic_order": "none"}, "notes_on_the_results": {"notes": ["Those differ slightly, which adds to the error of any difference between the runs, and can by itself fail a check.", "ε∞ is 4.39 and ε₀ is 15.2, and 1/ε∞ − 1/ε₀, as a mean over directions, is 0.162. The longitudinal polar modes that screen most lie between 19 and 97 meV. One mean stands for them only roughly.", "Electrons, at the zone-boundary point k = (0.5, 0, 0): the conductivity mass is 32, and α uses ⟨√m⟩² = 18, over 2 bands. Summed over the polar modes, α is 11.14, and with a mean phonon of 56 meV the length √(ħ/2mω) is 2.0 Å. The polaron is bound by 897 meV, and its mass is 7300. With the band's anisotropy, the coupling adds to the polaron's mass, to first order, as α = 12.38 would in a round band. The bands' mixing, which is left out, would make the polaron heavier. By direction and band, the masses run from about 9.7 to 43 or more, so one mass stands for them only roughly. The polaron's binding and mass count as no value, since so strongly coupled a carrier may well trap itself and hop, which a large polaron's model doesn't describe. Many carriers would lie further from the edge than the band was followed, so the conductivity mass and the polaron's mass are rough.", "Holes, at the zone-boundary point k = (0.5, 0, 0): the conductivity mass is 2.7, and α uses ⟨√m⟩² = 2.8. Summed over the polar modes, α is 4.49, and with a mean phonon of 55 meV the length √(ħ/2mω) is 4.9 Å. The polaron is bound by 265 meV, and its mass is 9.6. With the band's anisotropy, the coupling adds to the polaron's mass, to first order, as α = 5.15 would in a round band. By direction and band, the masses run from about 1.3 to 6.3 or more, so one mass stands for them only roughly. So heavy a carrier, with so short a length, may really be a small polaron, which this model doesn't describe. Another valley at a point near k = (0, 0.01, 0), 0.08 eV further from the gap, is left out.", "Each band within 0.12 eV of an edge is calculated out to 0.4 Å⁻¹ from it, and interpolated smoothly between the calculated directions. The conductivity mass is from the carriers' mean squared speed in those bands, by Boltzmann's weights. Their kT is set to two fifths of the phonons' energy, so that a parabolic band's current would be carried at that energy.", "For the coupling and the range of masses, a band is taken as a parabola in each direction, which understates α and the polaron's mass where it flattens further out. Where it doesn't reach the phonons' energy, the parabola is fitted where it comes nearest to that, and is rough. In the coupling, a split-off band counts by its Boltzmann factor at 300 K, or is left out if it's over 0.04 eV away and flat in some direction. A polaron's mass is the conductivity mass times the factor that Feynman's whole solution gives for the ellipsoid that best fits its band."]}, "run_times": {"this_property": ["r²SCAN DFPT Γ-point phonons, permittivity and Born charges with their ground state (24 atoms, 48 k-points, 192-point k-mesh for the field's response in a reduced basis): 19 min on 16 vCPUs (Intel Xeon).", "r²SCAN single point with band energies, 3 runs (24 atoms, 24 k-points): from 15 s (bands at 23 k-points) to 30 s (bands at 56 k-points) on 16 vCPUs (Intel Xeon), summing to 66 s.", "r²SCAN single point with band energies (24 atoms, 24 k-points, bands at 12 k-points): 37 s on 4 vCPUs (Intel Xeon).", "r²SCAN single point with band energies (24 atoms, 24 k-points, bands at 169 k-points): 4.6 min on 4 vCPUs (Intel Xeon).", "Together these used 5.7 vCPU-hours."]}}